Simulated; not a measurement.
{"formula": "SrAuSi3", "space_group": "I4mm", "property": "sound speeds, the Debye temperature, and rough estimates of the thermal conductivity", "method": {"name": "Christoffel's equation for sound, starting from the crystal as relaxed in PBEsol", "program": "dft", "run_in": "PBEsol", "by_quantity": ["Debye temperature, longitudinal speed of sound, transverse speed of sound: PBEsol, from the elastic constants"], "in_general": "The elastic constants, from strained cells in the ground state's own method, give the speeds and the Debye temperature. Cahill's model gives the conductivity of a glass, and Slack's formula a rough one for the crystal, with no scattering calculated and the anharmonicity guessed from Poisson's ratio. In our test on 51 measured crystals, with r²SCAN's elastic constants, Slack's was typically off by a factor of 2.6, either way. The ground state's own program gives the stresses. Our own scripts fit the elastic constants to them, and apply the published formulas."}, "structure": {"cell": {"a": 4.391, "c": 9.861}, "sites": [["Sr", "2a", 0, 0, 0], ["Au", "2a", 0, 0, 0.3654], ["Si", "2a", 0, 0, 0.6181], ["Si", "4b", 0, 0.5, 0.2422]], "relaxed_in": "PBEsol", "starting_structure": "a calculated one from the Materials Project"}, "values": {"longitudinal_sound_speed_of_a_polycrystal_in_km/s": 4.85, "shear_sound_speed_of_a_polycrystal_in_km/s": 2.63, "Debye_mean_of_the_sound_speeds_in_km/s": 2.92, "highest_sound_speed_in_any_direction_in_km/s": 5.05, "lowest_sound_speed_in_any_direction_in_km/s": 2.29, "acoustic_impedance_of_a_polycrystal_in_MRayl": 31.2, "Debye_temperature_from_the_elastic_constants_in_K": 326, "least_lattice_thermal_conductivity_at_300_K_by_Cahill's_model_in_W/(m_K)": 0.73, "lattice_thermal_conductivity_at_300_K_by_Slack's_formula_in_W/(m_K)": null}, "notes_on_the_results": {"notes": ["Sound, from the elastic constants by the DFT code's PBEsol: in a polycrystal 4.85 km/s lengthwise and 2.63 in shear, from a bulk modulus of 92.1 GPa, a shear modulus of 44.5 GPa and a density of 6.44 g/cm³. Its acoustic impedance is 31.2 MRayl.", "The three waves' speeds in km/s are 4.62, 3.01 and 2.43 along a; 4.81, 3.01 and 3.01 along c. Over all directions they range from 2.29 to 5.05.", "Debye temperature: 326 K, from a mean speed of 2.92 km/s, which is over the single crystal's directions and weights the slowest waves most.", "Cahill's model gives 0.73 W/(m K) at 300 K for the conductivity that its lattice would have as a glass, which is roughly the least that it could have.", "In PBEsol it is a metal, whose electrons carry and scatter heat, so Slack's estimate is left out."]}, "run_times": {"this_calculation": ["PBEsol relaxation in a fixed cell for the elastic constants, 4 runs (5 atoms, 16×16×16 k-mesh): from 21 s (4 steps) to 52 s (6 steps) on 16 vCPUs, summing to 2.7 min."]}}